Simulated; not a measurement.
{"formula": "TiGe2O6", "space_group": "C2/c", "property": "point defect", "of": {"defect": "O vacancy", "site": ["O", "8f", 0.1346, 0.5232, 0.4444]}, "method": {"name": "r²SCAN supercell at one k-point, searched from several starting structures in PBEsol, corrected for its size, and set against HSE06's band edges", "program": "VASP 6.6.1, with our DFT code for the band edges and the permittivity, and pydefect 0.10.1 for the correction", "known_error": "Seven anion vacancies' levels were 0.6 eV from measured ones on average; formation energies were 0.5 eV off for Schottky and Frenkel pairs, nearly all in halides, and a like calculation of neutral oxygen vacancies was 0.8 eV off."}, "notes": ["The remaining notes are on the crystal's structure and ground state.", "In a wide-gap oxide of Ti, V, Nb, Ta, Mo or W, the gap in r²SCAN is typically 0 to 15% below the measured edge of absorption, by our tests."], "caution": "Some of these results are doubtful; see the notes after them.", "structure": {"cell": {"a": 9.969, "b": 8.89, "c": 5.554, "beta": 109.84}, "sites": [["Ti", "4e", 0, 0.1019, 0.25], ["Ge", "8f", 0.2049, 0.4139, 0.2572], ["O", "8f", 0.1075, 0.0681, 0.6251], ["O", "8f", 0.1346, 0.5232, 0.4444], ["O", "8f", 0.1418, 0.23, 0.2448]], "relaxed_in": "r²SCAN", "starting_structure": "a calculated one from the Materials Project"}, "values": {"host_band_gap_eV": 5.13, "stable_charges": [2, 0, -1, -2], "transition_levels": [{"charges": "+2/0", "above_valence_band_eV": 2.82, "below_conduction_band_eV": 2.31}, {"charges": "0/-1", "above_valence_band_eV": 4.53, "below_conduction_band_eV": 0.59}, {"charges": "-1/-2", "above_valence_band_eV": 4.69, "below_conduction_band_eV": 0.43}], "formation_energy_with_fermi_level_at_valence_band_top_eV": {"+2": -5.32, "0": 0.32, "-1": 4.85, "-2": 9.54}, "formation_energy_with_fermi_level_in_mid_gap_eV": -0.19, "growth_for_these_energies": {"favours_the_defect": "most", "chemical_potentials_from_elements_at_0_K_eV": {"O": -2.73}, "in_equilibrium_with": ["the phases into which the crystal would decompose, in its place", "elemental Ge", "solid GeO₂ from the Materials Project"]}, "opposite_growth": {"chemical_potentials_from_elements_at_0_K_eV": {"O": -1.1}, "in_equilibrium_with": ["the phases into which the crystal would decompose, in its place", "O₂ gas at 1000 K and 1 bar"], "adds_to_formation_energy_eV": 1.63}, "unpaired_electrons": {"+2": 0, "0": 0, "-1": 1, "-2": 0}, "capture_of_a_carrier": {"charge_before": -1, "captures": "hole", "zero_phonon_line_eV": 4.53, "relaxation_energy_eV": 0.63, "mean_phonon_energy_meV": 67, "huang_rhys_factor": null, "classical_barrier_to_nonradiative_capture_eV": 6.07, "emission_peak_if_radiative_eV": 3.91, "emission_width_at_300_K_eV": 0.52}}, "ground_state": {"method": "r²SCAN", "program": "our DFT code", "energy_above_hull_meV_per_atom": 51, "magnetic_order": "none"}, "notes_on_the_results": {"notes": ["Charges from +2 to −2 were calculated, in a supercell of 72 atoms whose images lie 10.0 Å apart. There, at one mean-value k-point, away from Γ, VASP relaxed 16 defect structures with PBEsol, and then, with r²SCAN, the best at each charge that the defect held. A relaxation stops, often at its first step in the second functional, once it is predicted to gain under 4 meV more in the first or 8 meV in the second, and that gain is counted. One that runs out of steps may have up to 50 meV left. The size correction (after Kumagai and Oba) uses a static permittivity of 9.3 to 13.0 by axis. Of two sites it is on the one that is lowest at a charge of +2, by 0.00 eV in PBEsol. Its other charges were started only there, and on another site its levels may differ.", "Aligned by the mean electrostatic potential, HSE06's valence-band top lies 0.80 eV below r²SCAN's, and its conduction-band bottom 0.53 eV above r²SCAN's, whose gap is 3.80 eV with the supercell's settings. Unless it is said below, a deep level stays put while those edges move, so its depth changes by that edge's shift.", "The level (+2/0) takes more than one electron at once (negative U), and there the charge +1 lies 0.59 eV higher with its electron self-trapped (and its self-interaction taken out).", "At a charge of +2, one Ge atom nearby moves 1.3 Å away from the site, and then has 4 O at 1.74 to 1.88 Å, while one other Ge atom moves 0.7 Å away from the site. At a charge of 0, its 2 nearest Ge (at first 1.73 Å away) move by 0.2 to 0.4 Å inwards. At a charge of −1, with one unpaired electron and 58% of the atoms' spin on two Ge and two Ti, its 2 nearest Ge (at first 1.73 Å away) move about 0.3 Å inwards. At a charge of −2, its 2 nearest Ge (at first 1.73 Å away) move by 0.1 to 0.3 Å inwards.", "These energies put the crystal 51 meV per atom above its competing phases of other formulas, so it is taken as level with them, which narrows the chemical potentials' range or fixes them.", "At a charge of −1 the defect can capture a hole from the valence-band top, which frees 4.53 eV. The atoms then move, by 4.1 amu^½ Å in mass-weighted distance, and give 0.63 eV to phonons, so the emission peaks at 3.91 eV. Of that relaxation, 0.29 eV is the correction for the cell's size, mostly for the ions' polarisation beyond it. The motion and its forces are only those within the cell. By the forces that set off that motion, the phonons' mean energy is 67 meV, and so the Huang–Rhys factor is 9.3. That makes the band 0.48 eV wide at half its height in the cold, and 0.52 eV at 300 K. The two states' parabolas cross 6.1 eV up, which is the classical barrier to capture without light. Any error in HSE06's gap passes into these energies. Stiff modes rule the phonons' mean energy, and far softer ones the atoms' motion, so that Huang–Rhys factor can't be trusted. The hole is taken from its band's edge, though by this method it first traps itself in this crystal, by 0.80 eV, which would lower the zero-phonon line by as much. In our tests in GaN, this method's emission peaks were 0.15 to 0.9 eV too low.", "It didn't settle on every site, so a lower one may have been missed.", "With the Fermi level at the valence-band top, the formation energy is −1.91 eV at a charge of +1. By these runs that charge is never stable.", "O₂ is taken as no richer than at 1000 K and 1 bar, and all else is at 0 K. With the Fermi level less than 2.66 eV above the valence-band top, or less than 0.36 eV below the conduction-band bottom, its energy is below zero, so it would form until it had pushed the Fermi level back. No growth is in equilibrium with so unstable a crystal. Its own atoms' chemical potentials are on average 0.05 eV higher than those that are used, and one element's may be many times that, which would shift the formation energies, but not the levels.", "The level (−1/−2) lies inside r²SCAN's own conduction band, and would leave the gap if it moved with that edge to HSE06's. By this method, the last electron at a charge of −1 and −2 is bound hardly more deeply, if at all, than one that traps itself in the perfect crystal, which gains 0.65 eV with its self-interaction avoided. So it may belong or pass to the host, and those charges may not be stable. The charge −1 is stable by only 0.08 eV, which is within this method's error, so it may not be stable at all. Only the nearest neighbours are listed, so longer bonds may be left out. In such a compound of Ti, HSE06's gap may be too wide as well as too narrow, and the levels' depths err with it. The edges' error also passes into the formation energies of charged states, and of those with a shallow or localised carrier.", "The remaining notes are on the crystal's structure and ground state.", "The crystal's relaxation moved far from the starting structure."]}, "run_times": {"this_property": ["Our DFT code, r²SCAN single point (18 atoms, 36 k-points): 6 s on 4 vCPUs (AMD EPYC).", "Our DFT code, HSE06 single point with band energies (18 atoms, 30 k-points, bands at 3 k-points): 42 s on 16 vCPUs (AMD EPYC).", "Our DFT code, r²SCAN single point with band energies (18 atoms, 90 k-points, bands at 4 k-points): 39 s on 4 vCPUs (AMD EPYC 7R43).", "Our DFT code, r²SCAN DFPT Γ-point phonons, permittivity and Born charges with their ground state (18 atoms, 36 k-points, further k-points of its own for the field's response): 60 s on 16 vCPUs (Intel Xeon).", "pydefect, finite-size charge corrections, 22 runs: 2 to 5 s each on 4 vCPUs, summing to 53 s.", "Its runs, timed or not, include those on the perfect crystal, and any on an element, but not those behind its hull of competing phases."]}}